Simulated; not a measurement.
{"formula": "CsBC3BrF9", "space_group": "P2_13", "property": "surface energy and band edges", "of": {"face": "(2 1 0)", "termination": "F (out of CsBF2), with F (out of CF4) at 0.45 Å, CF (out of C2F) at 1.00 Å, F (out of 4 F) at 1.20 Å, F at 1.92 Å, C at 2.11 Å, F (out of BF) at 2.22 Å, B (out of BF) at 2.36 Å, CsBr2F2 at 2.89 Å, F at 3.14 Å, CF at 3.29 Å, 3 F (out of 4 F) at 3.43 Å, C (out of C2F) at 3.58 Å, CF3 (out of CF4) at 4.06 Å, CsBF2 at 4.36 Å, C2F2 at 4.52 Å, CsBF (out of CsBF2) at 4.69 Å and CF4 at 4.95 Å beneath it as cut"}, "method": {"name": "r²SCAN on a slab, with HSE06 for the band edges that are marked so", "program": "dft", "known_error": "In our tests on ten faces, ionisation energies were on average 0.4 eV off in HSE06 and 0.8 in r²SCAN, and up to 1.1 and 1.7 too low (MgO), and seven faces' affinities 0.3 and 0.4 eV off on average, and up to 0.9 and 1.2; the surface energy is untested."}, "notes": ["The band edges are the crystal's own, and leave out the face's states in the gap.", "The cut isn't flat, but goes round some atoms.", "The cut breaks 7.4 Cs–F (3.21 to 3.41 Å) and 1.8 Cs–Br (3.71 Å) bonds per nm², for the two new faces together.", "The slab is bare and stoichiometric. A learned potential (PET-OMat) chose its cut and starting positions, from which r²SCAN relaxed it, with its middle held. A reconstruction may have been missed.", "The remaining notes are on the crystal's structure and ground state.", "The gap of a halide in r²SCAN is typically 25 to 35% too narrow, by our tests."], "caution": "Some of these results are doubtful; see the notes after them.", "values": {"surface_energy_J_per_m2": 0.075, "ionisation_energy_eV": 8.02, "electron_affinity_eV": 1.33, "ionisation_energy_hse06_eV": 8.64, "electron_affinity_hse06_eV": 1.01, "gap_at_face_eV": 5.96, "filled_surface_states_above_valence_top_eV": 0.57, "empty_surface_states_below_conduction_bottom_eV": 0.16, "tensile_surface_stress_averaged_over_directions_N_per_m": 0.0, "outer_atoms_move_out_from_slab_middle_A": {"F": 0.05}}, "structure": {"cell": {"a": 9.842}, "sites": [["Cs", "4a", 0.048, 0.048, 0.048], ["B", "4a", 0.5096, 0.5096, 0.5096], ["C", "12b", 0.0129, 0.9278, 0.6433], ["Br", "4a", 0.6297, 0.6297, 0.6297], ["F", "12b", 0.0094, 0.7361, 0.9507], ["F", "12b", 0.051, 0.3054, 0.8472], ["F", "12b", 0.0933, 0.193, 0.3599]], "relaxed_in": "r²SCAN", "starting_structure": "a measured one from the Crystallography Open Database", "slab": {"atoms": 300, "thickness_A": 22.0, "surface_cell": {"a": 9.84, "b": 22.01, "gamma": 90.0}}}, "ground_state": {"method": "r²SCAN", "program": "dft", "energy_above_hull_meV_per_atom": 368, "magnetic_order": "none"}, "notes_on_the_results": {"notes": ["The face is weakly bound and r²SCAN lacks long-range dispersion forces, so its surface energy may be too low.", "The lowest of the face's empty states lies only 1.48 eV under the vacuum level, and so may reach well outside the face.", "The gap is wider than any in our tests, so the band edges may be off by more than in those."]}, "run_times": {"this_property": ["The learned potential PET-OMat, first guess at the structure, which DFT may not use (60 atoms): 15 s on 4 vCPUs (AMD EPYC).", "The learned potential PET-OMat, screening and relaxations of candidate slabs, 5 runs: from 8 s (at most 128 atoms) to 9.1 min (at most 200 atoms, 1 face) on 16 vCPUs, summing to 29 min.", "r²SCAN relaxation in a fixed cell, 6 runs (cell with vacuum): from 82 s (120 atoms, 4 k-points, 7 steps) to 7.2 min (300 atoms, 2 k-points, 7 steps) on 16 vCPUs (Intel Xeon), summing to 22 min.", "r²SCAN single point, 11 runs: from 15 s (60 atoms, 3×3×3 k-mesh) to 5.0 min (300 atoms, 3 k-points, cell with vacuum) on 16 vCPUs (Intel Xeon), summing to 22 min.", "r²SCAN single point (60 atoms, 18 k-points): 74 s on 4 vCPUs (Intel Xeon).", "r²SCAN single point with band energies, 4 runs: from 12 s (60 atoms, 3×3×3 k-mesh, bands at 1 k-point) to 14 min (300 atoms, 3 k-points, bands at 9 k-points, cell with vacuum) on 16 vCPUs (Intel Xeon), summing to 28 min.", "r²SCAN single point with band energies (60 atoms, 2×2×2 k-mesh, bands at 1 k-point): 45 s on 4 vCPUs (Intel Xeon).", "HSE06 single point (60 atoms, 2×2×2 k-mesh): 23 s on 32 vCPUs (AMD EPYC).", "HSE06 single point, 3 runs (cell with vacuum): from 4.1 min (120 atoms, 2 k-points) to 8.3 min (180 atoms, 2 k-points) on 16 vCPUs (Intel Xeon), summing to 17 min.", "Together these used 32 vCPU-hours.", "These runs were for 3 cuts of its faces together."]}}